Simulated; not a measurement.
{"formula": "Rb2CaTa2O7", "space_group": "I4/mmm", "property": "band gap", "method": {"name": "HSE06, without phonons or spin–orbit coupling, but for the values that name the coupling", "program": "dft", "known_error": "In our tests on 25 oxides of early transition metals to which it gave 2 to 4 eV, HSE06 missed the measured gap, mostly an edge of absorption, by 0.4 eV on average, and was usually too wide."}, "notes": ["The change that spin–orbit coupling makes to the gap is from HSE06 made self-consistent with it.", "Coordinates of k are in the reciprocal axes of the conventional cell."], "structure": {"cell": {"a": 3.978, "c": 22.475}, "sites": [["Rb", "4e", 0, 0, 0.193], ["Ca", "2a", 0, 0, 0], ["Ta", "4e", 0, 0, 0.4088], ["O", "2b", 0, 0, 0.5], ["O", "4e", 0, 0, 0.326], ["O", "8g", 0, 0.5, 0.0817]], "relaxed_in": "r²SCAN", "starting_structure": "a calculated one, made by putting other elements into a structure from the Materials Project or the Crystallography Open Database and relaxing it with the learned potential PET-OMat"}, "values": {"band_gap_eV": 3.59, "gap_type": "indirect", "valence_top_at": "zone-boundary point k = (0.5, 0.5, 0)", "conduction_bottom_at": "Γ", "least_direct_gap_eV": 4.17, "least_direct_gap_at": "Γ", "band_gap_with_spin_orbit_eV": 3.58, "least_direct_gap_with_spin_orbit_eV": 4.08}, "ground_state": {"method": "r²SCAN", "program": "dft", "energy_above_hull_meV_per_atom": 0, "band_gap_eV": 2.59, "band_gap_with_spin_orbit_eV": 2.58, "magnetic_order": "none"}, "run_times": {"this_property": ["HSE06 single point with band energies, 2 runs (12 atoms): 8 s (25 k-points, bands at 1 k-point) and 12 s (49 k-points, bands at 4 k-points) on 16 vCPUs (AMD EPYC).", "HSE06+SOC single point with band energies (12 atoms, 25 k-points, bands at 1 k-point): 32 s on 16 vCPUs (AMD EPYC).", "Together these used 14 vCPU-minutes."]}}